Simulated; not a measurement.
{"formula": "CsTiI3", "space_group": "C2/c", "property": "band gap and magnetic moments under pressure", "method": {"name": "r²SCAN+U+rVV10 (U = 1.4 eV on Ti), from cells of slightly less and more volume with the shape and atoms relaxed, at 0 K", "program": "dft", "known_error": "In our tests of r²SCAN on nine mostly stiff crystals without moments, the gap's dE/d ln V was on average 1.0 eV from the measured one and its dE/dP 7 meV per GPa, though a soft crystal's error per GPa can be many times that, and those tests say nothing of a magnet's slopes."}, "notes": ["The slopes leave out spin–orbit coupling, which can change them.", "The remaining notes are on the crystal's structure and ground state.", "In our tests on five chlorides and bromides, the gap in r²SCAN with a U was up to 1.5 eV too narrow.", "r²SCAN+U+rVV10 can choose the wrong magnetic order, or give one to a crystal that really has none.", "With a U, an order of the d orbitals can distort a crystal far more than it really does."], "structure": {"cell": {"a": 8.196, "b": 14.181, "c": 6.854, "beta": 90.82}, "sites": [["Cs", "4e", 0, 0.3337, 0.25], ["Ti", "4a", 0, 0, 0], ["I", "4e", 0, 0.833, 0.25], ["I", "8f", 0.2499, 0.4158, 0.744]], "relaxed_in": "r²SCAN+U+rVV10 (U = 1.4 eV on Ti)", "starting_structure": "a calculated one from the Materials Project"}, "values": {"gap_slope_with_pressure_meV_per_GPa": -100, "gap_slope_with_log_volume_eV": 1.56, "least_direct_gap_slope_with_log_volume_eV": 1.23, "log_moment_slope_with_log_volume": 0.13, "hydrostatic_bulk_modulus_GPa": 15.6}, "ground_state": {"method": "r²SCAN+U+rVV10", "program": "dft", "energy_above_hull_meV_per_atom": 0, "band_gap_eV": 2.05, "band_gap_with_spin_orbit_eV": 2.02, "magnetic_order": "antiferromagnetic"}, "notes_on_the_results": {"notes": ["With 2% less and more volume (steps of 0.02 in ln V), and the shape and atoms relaxed, in the same magnetic order, the pressure changes by +0.33 and −0.29 GPa, which is a bulk modulus of 15.6 GPa. Each 1% of volume changes a by 0.32%, b by 0.32% and c by 0.37%, and the angles too.", "The r²SCAN+U+rVV10 gap changes by −32 meV when squeezed and by +30 meV when stretched, so dE/d ln V is 1.56 eV and dE/dP is −100.0 meV per GPa.", "The least direct gap changes by −25 meV when squeezed and by +24 meV when stretched, so its dE/d ln V is 1.23 eV and its dE/dP is −79.1 meV per GPa.", "The integral of the spin density's size, which is 0.41 μB per atom, changes by −0.27% when squeezed and by +0.25% when stretched, so d ln m/d ln V is 0.13.", "The remaining notes are on the crystal's structure and ground state.", "The crystal's relaxation began in space group P6_3/mmc with 10 atoms in the primitive cell, and didn't keep that symmetry."]}, "run_times": {"this_property": ["r²SCAN+U+rVV10 relaxation in a fixed cell, 11 runs (20 atoms, 48 k-points, spin-polarised): from 47 s (1 step) to 2.8 min (4 steps) on 16 vCPUs, summing to 20 min.", "r²SCAN+U+rVV10 single point with band energies, 3 runs (20 atoms, 48 k-points, bands at 47 k-points, spin-polarised): 58 s to 1.9 min each on 16 vCPUs (AMD EPYC), summing to 4.2 min.", "Together these used 6.4 vCPU-hours."]}}